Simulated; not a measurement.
{"formula": "V4MoSn", "space_group": "P4/mmm", "property": "Bader charges", "method": {"name": "r²SCAN, with Bader's analysis of the density", "program": "our DFT code", "known_error": "In our tests on over 100 crystals, our DFT code's and VASP's mean charges of an element differed by 0.01 e in the median, and by about 0.3 e at most, in perchlorates, where our DFT code's match a calculation with all the electrons."}, "notes": ["Sites are numbered by element in the order of the structure's list, and are given only where an element's atoms differ by 0.05 e or more.", "A Bader charge is not an oxidation state: in a salt it's usually smaller, and in an alloy it also counts how the atoms share the space.", "Our own script averages the atoms' charges, and gives any maximum of the density on a bond between two like atoms of a non-metal or metalloid to those atoms.", "Electrons between the atoms, as in an electride, count as an atom's unless the density has a maximum there.", "The values leave out spin–orbit coupling.", "The remaining notes are on the crystal's structure and ground state.", "r²SCAN can give a metal moments that are too large, or that the real one lacks, and can choose the wrong order.", "r²SCAN's large moments on V made several metals' volumes over 5% too large in our tests."], "structure": {"cell": {"a": 3.152, "c": 9.176}, "sites": [["V", "2g", 0, 0, 0.3106], ["V", "2h", 0.5, 0.5, 0.1635], ["Mo", "1a", 0, 0, 0], ["Sn", "1d", 0.5, 0.5, 0.5]], "relaxed_in": "r²SCAN", "starting_structure": "a calculated one from the Open Quantum Materials Database"}, "values": {"mean_charges_e": {"V": 0.35, "Mo": -0.65, "Sn": -0.75}, "charges_of_unlike_sites_e": {"V1": 0.27, "V2": 0.43}, "mean_basin_volumes_Å3": {"V": 12.7, "Mo": 18.6, "Sn": 21.9}}, "ground_state": {"method": "r²SCAN", "program": "our DFT code", "energy_above_hull_meV_per_atom": 90, "magnetic_order": "antiferromagnetic"}, "run_times": {"this_property": ["Our DFT code, r²SCAN single point with Bader charges (12 atoms, 486 k-points, spin-polarised): 28 s on 16 vCPUs (AMD EPYC)."]}}